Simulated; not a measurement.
{"formula": "ZnIn2SnSb4", "space_group": "I-42m", "property": "infrared spectrum", "method": {"name": "r²SCAN+rVV10, from the harmonic vibrations at Γ and the Born charges, with the response to a field in r²SCAN", "program": "dft", "known_error": "In our tests of r²SCAN on 200 measured infrared and Raman lines of 41 crystals, half of the frequencies were within 1.6% and nine in ten within 7%, soft ones worst, but no intensity was compared with a measurement."}, "notes": ["By symmetry, the optical modes are 2A1 + 2B1, seen in Raman spectra alone; 4B2 + 6E, seen in both Raman and infrared spectra; and A2, seen in neither.", "The lines are at their harmonic, transverse frequencies. Stability away from Γ wasn't calculated. Only some are described one by one, mostly the strongest. Intensities are areas, averaged over directions and for a mole of the formula as it's written. A relative one has the largest as 100. Brackets give the direction of the field that is absorbed. Only the main shares of the kinetic energy are given. A line with no motion named may still stretch bonds.", "The remaining notes are on the crystal's structure and ground state.", "With spin–orbit coupling a gap in r²SCAN+rVV10 is usually too narrow, so it needn't be nearer the real one than the gap without."], "caution": "Some of these results are doubtful; see the notes after them.", "values": {"infrared_active_lines": 10, "strongest_line_cm-1": null}, "structure": {"cell": {"a": 6.397, "c": 12.845}, "sites": [["Zn", "2a", 0, 0, 0], ["In", "4d", 0, 0.5, 0.25], ["Sn", "2b", 0, 0, 0.5], ["Sb", "8i", 0.2374, 0.2374, 0.1201]], "relaxed_in": "r²SCAN+rVV10", "starting_structure": "a calculated one, made by putting other elements into a structure from the Materials Project or the Crystallography Open Database and relaxing it with the learned potential PET-OMat"}, "ground_state": {"method": "r²SCAN+rVV10", "program": "dft", "energy_above_hull_meV_per_atom": 5, "magnetic_order": "none"}, "notes_on_the_results": {"notes": ["In r²SCAN+rVV10 the least direct gap is only 0.11 eV, which is too small for us to rely on the response to a field. So the spectrum's numbers are only as calculated, and none but the number of lines counts as a value.", "Of the other modes, the infrared spectrum allows those at 64, 64 and 143 cm⁻¹, and forbids those at 56, 130, 135, 148 and 186 cm⁻¹.", "The Born charges, as means over directions and each element's atoms, are 1.77 for Zn, 2.14 for In, 1.79 for Sn and −1.96 for Sb.", "The highest longitudinal wave lies at 199 cm⁻¹.", "Spin–orbit coupling closes the gap in r²SCAN+rVV10, so these values, which leave it out, may be far off.", "The remaining notes are on the crystal's structure and ground state.", "In r²SCAN+rVV10, a gap as narrow as this crystal's is often half the real one, or less."]}, "run_times": {"this_property": ["r²SCAN+rVV10 finite-difference Γ-point phonons with their ground state (8 atoms, 147 k-points): 2.3 min on 16 vCPUs (AMD EPYC).", "r²SCAN DFPT permittivity and Born charges with their ground state (8 atoms, 147 k-points, 2,240-point k-mesh for the field's response in a reduced basis): 8.4 min on 16 vCPUs (AMD EPYC).", "Together these used 2.9 vCPU-hours."]}}